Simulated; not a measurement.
{"material": "amorphous SiO₂/largely crystalline HfO₂ with an oxide layer of 50% Sm and 50% Sr", "family": "dipole layers between amorphous silica and largely crystalline hafnia", "design": {"dopant": "Sm", "codopant": "Sr", "share": 50}, "added_cations_1e14_per_cm2": {"Sm": 3.63, "Sr": 3.63}, "method": "Learned potentials made this structure. NEP89 quenched the two films, and PET-MAD relaxed them, and then, with every mass set to 25 u, melted the middle of the stack at 5000 K, held it at 3200 K for 4.5 ps, cooled it to 1400 K in 9 ps and then to 100 K, and relaxed it. r²SCAN in our DFT code at 500 eV (PAW, Γ point, dipole correction) then relaxed it for up to 12 steps, towards 0.12 eV/Å. Atoms tagged 0 stayed where the potentials put them, and those tagged 2 moved as one body. The undoped stacks' and crystalline oxides' values were calculated beforehand in our DFT code, with the same PAW files. A threshold shift is the vacuum step of a blank, which is the same stack with a layer of HfO₂, less this stack's. The learned potential is poor for open 4f shells, so it melted Y in place of Sm, and only the DFT relaxation tells the two apart. There Sm is trivalent, with its 4f electrons held in the core, so their levels are left out of the gap.", "check_against_measurements": "This method missed its check: for six elements, differences between mean shifts were 0.32 V off, where 0.25 was allowed and predicting no change gives 0.44. That supports a large change's direction, and not its size. The other quantities are unchecked. No measured shift was compared for Sm. Measured with Sr alone, in other stacks: the most negative of five caps of unknown dose (Kirsch et al., Applied Physics Letters, 2008), whose shifts were 0.25 to 0.6 V in size (Sivasubramani et al., VLSI Symposium 2007).", "limits": "There is no silicon channel, gate metal or fixed charge, and the layer was put at the interface by hand. The potentials have no explicit long-range electrostatics. PET-MAD's energies favour large dipoles more than r²SCAN's do, so it probably exaggerates differences between layers. The slab's free faces can set its gap. The melt's height is fixed by an assumed volume for each oxide, which the added thickness mostly repeats.", "note": "This is one small glass. Its step scatters from glass to glass by 0.6 to 1.2 V, depending on the layer, so only the mean of many is a prediction. A state's shares are as our DFT code divides it among the atoms, and another division would give other shares.", "caution": "Some of these results are doubtful; see the notes after them.", "zero_of_the_shifts": "The blank only adds HfO₂ to HfO₂, which should shift nothing, yet its vacuum step lies 0.26 ± 0.05 V from that of the stack with no layer, for an unknown cause. So the zero of these shifts is unsure by about that much, and those from the blank were mostly more negative than the measured ones.", "threshold_shift_of_all_cells_V": {"mean": -0.923, "standard_error": 0.067, "cells": 128, "mean_from_the_stack_with_no_layer": -0.659}, "r2SCAN": {"vacuum_step_hafnia_less_silica_eV": -0.835, "slab_gap_eV": 3.899, "highest_filled_state_shares": {"O": 0.95, "Si": 0.0, "Hf": 0.03, "Sm": 0.01, "Sr": 0.01}, "lowest_empty_state_shares": {"O": 0.39, "Si": 0.0, "Hf": 0.61, "Sm": 0.0, "Sr": 0.0}, "threshold_shift_V": -1.07, "largest_force_left_eV_per_angstrom": 0.268, "dopants": {"Sm": {"effective_coordination_number": 5.06, "oxygen_bond_angstrom": 2.325, "share_of_its_oxygens_on_Si": 0.6, "share_of_its_oxygens_on_Hf": 0.55}, "Sr": {"effective_coordination_number": 4.69, "oxygen_bond_angstrom": 2.519, "share_of_its_oxygens_on_Si": 0.32, "share_of_its_oxygens_on_Hf": 0.79}}, "Si_O_Si_bridges": 41, "oxygens_on_one_Si": 14, "O_O_bonds": 0}, "structure_from_the_learned_potentials": {"cell_angstrom": [10.5, 10.5, 30.0], "elements": "O O O O O Si O Si O O O O Si O Si O Si O Si O O O O Si O Si Si Si O Si O O O Si O Si Si O Si Si O O Si O O Si O Si O O O O O O O Si Si O O O O Si O O O O O O Si O O Si O Hf O O O O Hf Hf O O Hf O O Hf O O Hf O Hf O O O O O Hf O Hf O O O O O O O Hf O O O Hf Hf Hf O O Hf O Hf Hf O O O Hf Hf Hf O O O O O O Hf Hf Hf O O Hf O O O O O O Hf O Sm O Sm O Sm O Sr O O Sr Sr O Sr O O O Sm", "tags": "000101110101011001100000000101101110000000101101110011000101111110111101122221211211221121212222121122221221211221121212221111222112111211111212111111111111111111", "positions_angstrom": [[1.98, 3.914, 8.253], [7.871, 2.614, 8.371], [5.545, 5.747, 6.875], [5.232, 7.992, 10.659], [4.013, 0.08, 6.295], [2.529, 2.189, 11.822], [3.344, 5.724, 10.286], [0.958, 4.278, 13.095], [9.98, 6.447, 5.493], [6.798, 3.248, 13.034], [4.756, 4.007, 8.643], [7.726, 0.065, 12.429], [0.583, 4.335, 8.983], [7.154, 9.73, 9.969], [4.209, 8.826, 11.621], [0.914, 9.46, 9.233], [7.845, 2.907, 6.756], [1.12, 2.856, 12.38], [2.169, 10.357, 9.824], [8.814, 4.104, 6.235], [8.344, 1.584, 5.921], [6.611, 7.559, 8.552], [1.002, 4.284, 5.84], [5.262, 9.753, 6.911], [1.362, 9.98, 6.719], [8.335, 0.04, 6.443], [10.143, 5.045, 6.334], [6.51, 2.068, 17.656], [5.351, 8.254, 6.288], [7.164, 6.87, 13.449], [0.465, 0.183, 14.514], [2.798, 0.661, 8.547], [8.145, 3.731, 10.729], [8.357, 10.203, 10.957], [3.566, 1.938, 12.993], [9.176, 7.733, 6.132], [5.084, 4.227, 7.073], [10.095, 8.07, 7.428], [2.203, 3.553, 6.665], [0.196, 9.522, 7.784], [6.27, 3.27, 6.505], [4.989, 9.603, 8.498], [6.363, 9.883, 13.032], [9.394, 0.018, 7.698], [8.894, 1.135, 10.401], [4.194, 4.298, 10.139], [2.123, 1.965, 6.36], [2.022, 5.98, 11.2], [9.362, 8.976, 11.152], [3.538, 8.119, 12.877], [6.756, 10.362, 6.782], [8.835, 9.25, 5.514], [1.224, 7.34, 11.546], [6.548, 8.278, 12.966], [10.26, 2.956, 9.156], [2.582, 0.539, 6.947], [6.294, 7.138, 7.005], [3.087, 9.269, 10.543], [7.734, 7.048, 6.324], [10.462, 0.947, 17.125], [5.525, 4.375, 11.032], [6.944, 4.212, 11.79], [7.354, 5.81, 12.155], [2.252, 5.157, 12.588], [1.868, 0.89, 11.038], [10.331, 5.324, 7.936], [3.197, 3.127, 10.65], [0.764, 5.232, 10.318], [8.762, 2.585, 9.721], [5.07, 10.155, 12.084], [3.7, 4.014, 6.257], [5.992, 8.744, 9.463], [6.238, 0.042, 14.471], [1.801, 7.304, 22.979], [5.299, 0.621, 24.507], [0.051, 0.934, 22.68], [5.298, 3.428, 24.444], [5.173, 2.237, 20.81], [8.802, 2.054, 22.974], [1.748, 0.569, 16.052], [2.47, 7.985, 18.483], [1.799, 0.621, 24.502], [3.799, 4.341, 20.591], [7.326, 1.862, 16.3], [5.302, 8.681, 24.453], [5.302, 7.305, 22.983], [3.514, 3.372, 18.919], [10.051, 9.858, 19.611], [3.552, 9.97, 24.078], [5.181, 3.629, 15.709], [0.053, 9.972, 24.076], [5.776, 4.776, 20.559], [3.55, 0.936, 22.686], [8.801, 5.869, 24.504], [5.296, 5.868, 24.506], [7.055, 8.713, 22.501], [10.074, 6.068, 14.708], [0.051, 6.188, 22.684], [0.538, 1.037, 19.106], [3.718, 6.149, 19.746], [1.799, 5.868, 24.5], [3.55, 6.188, 22.684], [1.797, 3.428, 24.439], [7.05, 6.189, 22.691], [8.859, 5.382, 16.056], [3.544, 3.458, 22.489], [0.048, 4.717, 24.069], [7.14, 1.349, 19.011], [0.05, 8.708, 22.498], [8.594, 7.553, 20.858], [10.27, 4.17, 20.487], [3.547, 4.718, 24.07], [5.3, 2.054, 22.977], [8.864, 2.344, 20.922], [0.76, 4.34, 14.684], [7.052, 9.971, 24.082], [2.272, 0.56, 18.182], [1.8, 2.053, 22.971], [3.754, 1.269, 19.403], [1.804, 8.679, 24.448], [8.799, 3.43, 24.443], [0.046, 3.459, 22.486], [1.947, 6.058, 18.708], [3.634, 8.182, 20.155], [10.439, 8.084, 20.309], [4.502, 9.97, 19.818], [7.049, 3.462, 22.491], [7.051, 0.939, 22.693], [8.802, 8.68, 24.456], [1.805, 7.683, 20.95], [0.974, 7.423, 14.841], [7.049, 4.719, 24.075], [7.08, 3.106, 20.248], [3.568, 3.772, 16.904], [1.729, 4.748, 20.49], [8.806, 0.622, 24.504], [6.99, 6.343, 20.114], [1.989, 1.584, 20.582], [6.882, 6.767, 18.29], [2.806, 9.611, 15.254], [0.029, 2.992, 18.987], [3.559, 8.712, 22.497], [0.023, 6.331, 19.295], [8.802, 7.307, 22.984], [10.132, 5.193, 12.742], [1.535, 9.041, 13.536], [8.767, 7.251, 13.624], [9.581, 6.859, 11.364], [8.376, 4.807, 20.252], [5.368, 2.138, 14.24], [4.279, 5.669, 16.955], [3.737, 7.354, 15.33], [4.906, 1.675, 17.665], [5.511, 7.602, 20.856], [8.68, 0.23, 15.287], [6.981, 9.837, 20.331], [6.715, 3.632, 18.22], [10.26, 3.438, 16.681], [6.303, 6.383, 14.682], [2.484, 2.365, 15.897], [1.759, 4.835, 17.206], [6.543, 5.324, 16.628]]}, "structure_after_r2SCAN": {"cell_angstrom": [10.5, 10.5, 30.0], "elements": "O O O O O Si O Si O O O O Si O Si O Si O Si O O O O Si O Si Si Si O Si O O O Si O Si Si O Si Si O O Si O O Si O Si O O O O O O O Si Si O O O O Si O O O O O O Si O O Si O Hf O O O O Hf Hf O O Hf O O Hf O O Hf O Hf O O O O O Hf O Hf O O O O O O O Hf O O O Hf Hf Hf O O Hf O Hf Hf O O O Hf Hf Hf O O O O O O Hf Hf Hf O O Hf O O O O O O Hf O Sm O Sm O Sm O Sr O O Sr Sr O Sr O O O Sm", "tags": "000101110101011001100000000101101110000000101101110011000101111110111101122221211211221121212222121122221221211221121212221111222112111211111212111111111111111111", "positions_angstrom": [[1.98, 3.914, 8.253], [7.871, 2.614, 8.371], [5.545, 5.747, 6.875], [5.186, 8.017, 10.615], [4.013, 0.08, 6.295], [2.447, 2.155, 11.742], [3.358, 5.71, 10.289], [0.989, 4.236, 13.145], [9.98, 6.447, 5.493], [6.662, 3.074, 12.994], [4.756, 4.007, 8.643], [7.819, 0.003, 12.453], [0.583, 4.335, 8.983], [7.193, 9.684, 9.988], [4.261, 8.848, 11.651], [0.914, 9.46, 9.233], [7.845, 2.907, 6.756], [1.094, 2.851, 12.372], [2.134, 10.39, 9.826], [8.814, 4.104, 6.235], [8.344, 1.584, 5.921], [6.611, 7.559, 8.552], [1.002, 4.284, 5.84], [5.262, 9.753, 6.911], [1.362, 9.98, 6.719], [8.335, 0.04, 6.443], [10.143, 5.045, 6.334], [7.005, 1.914, 17.668], [5.351, 8.254, 6.288], [7.221, 6.813, 13.499], [0.663, 0.245, 14.445], [2.798, 0.661, 8.547], [8.135, 3.692, 10.759], [8.409, 10.182, 10.96], [3.46, 1.69, 12.847], [9.176, 7.733, 6.132], [5.084, 4.227, 7.073], [10.095, 8.07, 7.428], [2.203, 3.553, 6.665], [0.196, 9.522, 7.784], [6.27, 3.27, 6.505], [4.989, 9.603, 8.498], [6.489, 9.78, 13.071], [9.394, 0.018, 7.698], [8.89, 1.118, 10.381], [4.206, 4.288, 10.144], [2.123, 1.965, 6.36], [2.047, 5.931, 11.216], [9.453, 8.985, 11.141], [3.645, 8.02, 12.854], [6.756, 10.362, 6.782], [8.835, 9.25, 5.514], [1.249, 7.292, 11.532], [6.666, 8.183, 12.854], [10.26, 2.956, 9.156], [2.582, 0.539, 6.947], [6.294, 7.138, 7.005], [3.056, 9.425, 10.718], [7.734, 7.048, 6.324], [10.835, 0.871, 17.109], [5.543, 4.398, 11.017], [6.907, 4.105, 11.834], [7.373, 5.663, 12.296], [2.279, 5.115, 12.611], [1.673, 0.987, 10.892], [10.331, 5.324, 7.936], [3.195, 3.131, 10.651], [0.784, 5.19, 10.333], [8.764, 2.577, 9.725], [5.176, 10.113, 12.169], [3.7, 4.014, 6.257], [6.002, 8.753, 9.455], [6.388, -0.138, 14.546], [2.292, 7.143, 22.961], [5.79, 0.46, 24.489], [0.542, 0.773, 22.663], [5.788, 3.267, 24.427], [5.623, 2.086, 20.756], [9.293, 1.893, 22.956], [2.018, 0.553, 15.92], [2.822, 7.84, 18.524], [2.29, 0.46, 24.484], [4.308, 4.12, 20.543], [7.904, 1.812, 16.355], [5.793, 8.52, 24.435], [5.793, 7.144, 22.966], [4.049, 3.205, 18.806], [10.608, 9.675, 19.551], [4.043, 9.809, 24.061], [5.401, 3.629, 15.738], [0.543, 9.811, 24.059], [6.263, 4.626, 20.568], [4.041, 0.774, 22.669], [9.292, 5.708, 24.486], [5.787, 5.706, 24.489], [7.546, 8.552, 22.484], [10.17, 6.034, 14.744], [0.541, 6.026, 22.667], [1.018, 0.9, 19.05], [4.223, 5.97, 19.71], [2.29, 5.707, 24.482], [4.041, 6.027, 22.666], [2.288, 3.267, 24.422], [7.541, 6.028, 22.674], [8.972, 5.387, 16.115], [4.035, 3.297, 22.472], [0.539, 4.556, 24.051], [7.66, 1.204, 19.012], [0.541, 8.547, 22.481], [9.11, 7.398, 20.831], [10.793, 4.077, 20.456], [4.038, 4.557, 24.053], [5.79, 1.892, 22.96], [9.318, 2.141, 20.93], [0.801, 4.25, 14.738], [7.543, 9.81, 24.065], [2.736, 0.562, 18.012], [2.29, 1.892, 22.953], [4.25, 1.073, 19.288], [2.295, 8.518, 24.43], [9.29, 3.268, 24.425], [0.536, 3.298, 22.468], [2.501, 5.845, 18.603], [4.105, 7.982, 20.152], [10.972, 7.9, 20.257], [4.95, 9.768, 19.743], [7.54, 3.301, 22.474], [7.542, 0.778, 22.675], [9.293, 8.519, 24.438], [2.301, 7.494, 20.966], [1.057, 7.395, 14.812], [7.54, 4.558, 24.058], [7.579, 2.944, 20.26], [3.741, 3.629, 16.85], [2.272, 4.538, 20.423], [9.296, 0.461, 24.486], [7.479, 6.194, 20.16], [2.51, 1.392, 20.501], [7.218, 6.744, 18.379], [2.972, 9.552, 15.148], [0.44, 2.822, 19.02], [4.05, 8.55, 22.479], [0.543, 6.102, 19.325], [9.293, 7.146, 22.966], [10.178, 5.168, 12.799], [1.596, 9.019, 13.374], [8.817, 7.198, 13.691], [9.537, 6.785, 11.312], [8.858, 4.643, 20.199], [5.174, 1.923, 14.302], [4.203, 5.624, 17.037], [3.878, 7.352, 15.313], [5.466, 1.383, 17.598], [5.983, 7.441, 20.878], [8.915, 0.085, 15.212], [7.461, 9.65, 20.287], [7.158, 3.48, 18.228], [10.158, 3.333, 16.814], [6.351, 6.455, 14.768], [3.094, 2.169, 15.602], [1.928, 4.485, 17.254], [6.73, 5.283, 16.71]]}, "notes_on_the_results": {"known_limit": "Where our DFT code holds a lanthanide's 4f shell in the core, it uses pslibrary's PAW files with an added f projector. That projector was set by agreement with VASP, so a repeat in VASP isn't wholly independent. "}, "run_times": ["melt and quench of 2 cells with the learned potential PET-MAD, 64 runs (162 atoms): 2,085 to 5,682 s each on 4 vCPUs (AMD EPYC, Intel Xeon).", "r²SCAN relaxation in our DFT code, 128 runs (162 atoms): 158 to 825 s each on 16 vCPUs (AMD EPYC, Intel Xeon).", "HSE06 single point in our DFT code, 4 runs (162 atoms): 717 to 1,024 s each on 16 vCPUs (Intel Xeon)."]}